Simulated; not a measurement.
{"formula": "Cs2MnNpO6", "space_group": "I4/mmm", "property": "Mössbauer parameters", "of": {"nucleus": "237Np"}, "method": {"name": "r²SCAN", "program": "dft", "known_error": "In our tests its isomer shifts missed 6 measured ones by 6 mm/s on average, of a range of 92."}, "notes": ["The parameters are for atoms at rest. They are calculated with harder PAW data than usual. Velocities are for the γ ray of 59.54 keV. They are calculated without the U, on the structure and in the magnetic order that r²SCAN+U gave. The coupling is eQVzz, for the ground level's tabulated quadrupole moment Q of +3886 mb (Stone, IAEA, INDC(NDS)-0833, 2021).", "The isomer shift is against NpAl₂, from the density at the nucleus by a straight line that is fitted to the measured shifts of 6 sites. So few sites, of which only one is in a metal, make the known error itself unsure. The one of Np(VI) was missed by 16 mm/s when it was left out of the fit. We haven't compared this nucleus's calculated couplings with measured ones.", "Spin–orbit coupling is left out, which can move the gradients at and beside Np. In our tests it moved some heavy elements' by next to nothing, and Bi's in Bi₂Se₃ by over half.", "The gradients are those of the magnetic state, whose order, uneven filling of the orbitals or slight distortion can give a site a gradient or an asymmetry that the structure's symmetry forbids.", "The remaining notes are on the crystal's structure and ground state.", "In our tests on oxides, the gap in r²SCAN with a U missed measured ones by 0.5 eV on average, and was about as often too wide as too narrow.", "With spin–orbit coupling a gap in r²SCAN+U is usually too narrow, so it needn't be nearer the real one than the gap without.", "r²SCAN+U can choose the wrong magnetic order, or give one to a crystal that really has none."], "caution": "The crystal's structure or ground state is in some doubt; see the notes after the results.", "structure": {"cell": {"a": 5.669, "c": 10.88}, "sites": [["Cs", "4d", 0, 0.5, 0.25], ["Mn", "2a", 0, 0, 0], ["Np", "2b", 0, 0, 0.5], ["O", "4e", 0, 0, 0.3294], ["O", "8h", 0.2362, 0.2362, 0]], "relaxed_in": "r²SCAN+U (U = 1.7 eV on Mn and 1 eV on Np)", "starting_structure": "a calculated one from the Alexandria database"}, "values": {"sites": {"Np": {"isomer_shift_mm_per_s": -78, "quadrupole_coupling_mm_per_s": null}}}, "ground_state": {"method": "r²SCAN+U", "program": "dft", "energy_above_hull_meV_per_atom": 169, "magnetic_order": "antiferromagnetic"}, "notes_on_the_results": {"notes": ["At Np the calculation gives a quadrupole coupling eQVzz of +189.18 mm/s, from Vzz = +96.7 along c (towards a neighbouring O) and η = 0, with Vzz in 10²¹ V/m².", "No quadrupole coupling is given as a value, since the f shell may be partly filled, and this calculation can't be relied on for which of its orbitals are filled.", "No hyperfine field is given, since at Np it usually comes mostly from the 5f electrons' orbital moment, which needs spin–orbit coupling.", "The remaining notes are on the crystal's structure and ground state.", "The electrons with a U may settle in several states, and this is the lowest that a search found in this cell."]}, "run_times": {"this_property": ["r²SCAN single point (20 atoms, 32 k-points, spin-polarised): 71 s on 4 vCPUs (Intel Xeon).", "r²SCAN single point (20 atoms, 128 k-points, spin-polarised): 44 s on 16 vCPUs (Intel Xeon).", "r²SCAN single point with electric field gradients (20 atoms, 128 k-points, spin-polarised, 800 eV cutoff): 1.8 min on 16 vCPUs (Intel Xeon).", "Together these used 46 vCPU-minutes."]}}